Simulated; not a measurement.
{"material": "A free film of tetragonal (P4₂/nmc) ZrO2 with (101) faces, 8 layers of cations thick, at its crystal's own lattice, bare", "series": ["A free film of tetragonal (P4₂/nmc) ZrO2 with (101) faces, at its crystal's own lattice, bare. What changes is the thickness.", "A free film of a compound in the phase tetragonal (P4₂/nmc) with (101) faces, 8 layers of cations thick, at its crystal's own lattice, bare. What changes is the compound.", "A free film of ZrO2 with faces that come from the fluorite cube's {111}, 8 layers of cations thick, at its crystal's own lattice, bare. What changes is the phase and its face.", "A free film of tetragonal (P4₂/nmc) ZrO2 with (101) faces, 8 layers of cations thick, bare. What changes is the strain.", "A free film of tetragonal (P4₂/nmc) ZrO2 with (101) faces, 8 layers of cations thick, at its crystal's own lattice, with both faces ended alike. What changes is the ending."], "method": "Plane-wave PAW DFT in VASP 6.6.1, with static nuclei and a 600 eV cutoff, on a neutral periodic film of Zr32O64 with 14 Å of vacuum and a dipole correction. It was cut from the crystal's r²SCAN+rVV10 structure (indexed on a cell of 3.595, 3.595 and 5.204 Å at 90.0°, 90.0° and 90.0°), with a face of 7.189 × 7.275 Å at 60.4°. Energies are on a 1×2 k-mesh that is shifted off Γ. Levels are on a 2×2 one with Γ, which can miss a band's edge, and so are HSE06's energies, as differences from r²SCAN+rVV10's. One-shot HSE06 is HSE06's energy and levels on r²SCAN+rVV10's orbitals, without self-consistency. There is no vibrational energy, substrate or electrode. The learned potential PET-MAD, with an electrostatic term of ours, relaxed 260 arrangements of a face on 1 cut between the layers of cations, with the inside held, and then 10 whole films. It also relaxed 3 starts made from the forms that like films take at another thickness or strain, in a smaller cell or in a like compound. With steps from PET-MAD, r²SCAN+rVV10 relaxed 2 structures, and this is the lowest that keeps the phase. The others ended +0.00 eV from it. No larger cell was searched, and no other phase unless this film or a like one fell into it. Every atom was free, with no symmetry. The other functionals' values are single points on that structure and on its crystal's. By our own marks, a film keeps its phase if at most a twentieth of its middle layers' bonds break, as few are new, and as vectors they lie within 0.3 Å of the crystal's on average, and keep 40% of the differences between their lengths. A bond that moves by over 1.2 Å counts as broken.", "known_errors": ["r²SCAN+rVV10's bare surface energies, as means over Wulff shapes, against 17 measured on oxides, nearly all by calorimetry on powders: 28% off on average (our mark is 25%), and 7 are too large in size; the changes between them are 79% off (mark 50%), and 37 of 49 go the right way. This missed our marks. The measurements disagree too: monoclinic ZrO2 has 3.45 J/m² by its heat of solution (Radha et al., 2009), and 1.93 by that of adsorbing water (Drazin and Castro, 2015).", "r²SCAN+rVV10's shifts of the outer atoms, against 18 from diffraction on TiO2, Al2O3, MgO and ZnO: 64% off on average (our mark is 40%), and 12 are too large in size; 16 of 18 have the right sign. This missed our marks.", "The crystals' ionisation energies in HSE06, one-shot or self-consistent, against 9 from photoemission on oxides and GaN: 7% off on average (our mark is 10%), and 3 are too large in size; the changes between them are 71% off (mark 50%), and 24 of 27 go the right way. This missed our marks.", "A search with twice the effort, from another seed, found a lower form, by over 0.02 J/m², in 0 of 40 bare films that keep their phase. The largest gain was 0.00 J/m², or 0% of their mean surface energy.", "The records give the forms so found, but a film with no such start may have missed as much.", "In PBEsol, Quantum ESPRESSO's energies for each area differ from VASP's by 1.1% on average, in 82 of our bare films.", "On average over the 319 of our bare ZrO2 films that had both, one-shot HSE06 differs from self-consistent HSE06 by 0.2% in the energy for each area, +0.05 eV (+0.6%) in the ionisation energy and +0.12 eV (+2.4%) in the gap."], "thickness_at_the_crystal's_density_nm": 2.37, "r²SCAN+rVV10_phase": "Of the 160 bonds that its middle has as cut, it has broken 0, and it has made 0 new. As vectors they lie 0.02 Å from the crystal's, and have 96% of the differences between their lengths. The coordination there is 6.8. So it keeps its phase.", "energies": {"about": "The film's energy over that of its crystal, for the area of its two faces, so it's their mean.", "surface_energy_J_per_m2": {"r²SCAN+rVV10": 1.463, "r²SCAN": 1.239, "PBEsol": 1.192, "LDA": 1.412, "one-shot HSE06": 1.161, "spread_as_percent_of_the_main_value": 21}, "the_compound's_usual_phase": "monoclinic (P2₁/c)", "the_film's_energy_over_that_phase's_crystal_meV_per_cation": {"r²SCAN+rVV10": 320.3, "r²SCAN": 299.6, "PBEsol": 290.1, "LDA": 305.1, "one-shot HSE06": 302.5}, "its_own_crystal's_part_of_that_meV_per_cation": {"r²SCAN+rVV10": 60.9, "r²SCAN": 79.8, "PBEsol": 78.7, "LDA": 54.7, "one-shot HSE06": 96.6}}, "r²SCAN+rVV10_stress": {"about": "The film's stress beyond its crystal's, as the mean of its two faces. It's positive where a face would shrink, and x is along the cell's first axis.", "surface_stress_N_per_m": {"xx": 5.41, "yy": 4.49, "xy": 0.04}}, "levels_eV": {"the_top's_vacuum_over_the_bottom's": {"r²SCAN+rVV10": 0.0, "r²SCAN": 0.0, "PBEsol": 0.0, "LDA": 0.0}, "about_the_edges": "Against the vacuum beside each face. The film's own edges are its last filled and first empty levels, wherever in the film they lie. The crystal's edges are those of the bulk, placed by the mean potential at the middle layers' cations, so they leave out surface states and confinement.", "the_film's_own_edges": {"r²SCAN+rVV10": {"top": {"ionisation_energy": 7.14, "electron_affinity": 2.94}, "bottom": {"ionisation_energy": 7.14, "electron_affinity": 2.94}, "gap": 4.2}, "one-shot HSE06": {"top": {"ionisation_energy": 7.88, "electron_affinity": 2.45}, "bottom": {"ionisation_energy": 7.88, "electron_affinity": 2.45}, "gap": 5.43}}, "the_crystal's_edges": {"r²SCAN+rVV10": {"top": {"ionisation_energy": 7.56, "electron_affinity": 2.97}, "bottom": {"ionisation_energy": 7.56, "electron_affinity": 2.97}, "gap": 4.59}, "one-shot HSE06": {"top": {"ionisation_energy": 8.27, "electron_affinity": 2.48}, "bottom": {"ionisation_energy": 8.27, "electron_affinity": 2.48}, "gap": 5.79}}}, "r²SCAN+rVV10_structure": {"about": "Coordinations are Hoppe's effective ones, with their weighted bond lengths. An anion's charge is Bader's, with its hydrogens'. A face's anions are those down to 1.2 Å under its outer layer of cations.", "space_group_within_0.05_A": "P2_1/m", "its_cut_leaves_two_like_faces": true, "the_crystal": {"coordination": 6.7, "bond_A": 2.156, "bader_charge_e": 2.69, "anions": ["8 O on 4 cations at 2.23 Å, -1.34 e"]}, "layers_of_cations_from_the_top": {"coordination": [6.0, 6.9, 6.8, 6.7, 6.7, 6.8, 6.9, 6.0], "bond_A": [2.161, 2.162, 2.161, 2.158, 2.158, 2.16, 2.161, 2.161], "bader_charge_e": [2.67, 2.69, 2.69, 2.69, 2.69, 2.69, 2.69, 2.67]}, "spacings_between_them_A": [2.906, 2.952, 2.955, 2.956, 2.953, 2.951, 2.905], "their_changes_from_the_crystal's_percent": [-1.7, -0.2, -0.1, -0.1, -0.2, -0.2, -1.8], "each_face's_anions_and_any_foreign_ones_inside": {"top": ["4 O on 3 cations at 2.24 Å, -1.34 e", "4 O on 4 cations at 2.21 Å, -1.34 e"], "bottom": ["4 O on 3 cations at 2.24 Å, -1.34 e", "4 O on 4 cations at 2.21 Å, -1.34 e"]}, "cell_A": [[7.189, 0.0, 0.0], [3.595, 6.325, 0.0], [0.0, 0.0, 36.3]], "fractional_positions": {"O": "0.9278 0.6445 0.8076; 0.4278 0.6445 0.8076; 0.4544 0.0919 0.8020; 0.9544 0.0919 0.8020; 0.0920 0.3171 0.7662; 0.5920 0.3171 0.7661; 0.6232 0.7541 0.7593; 0.1232 0.7541 0.7593; 0.2619 0.9766 0.7276; 0.7619 0.9766 0.7276; 0.7920 0.4168 0.7206; 0.2920 0.4169 0.7206; 0.4291 0.6425 0.6867; 0.9291 0.6425 0.6867; 0.4598 0.0807 0.6793; 0.9598 0.0807 0.6793; 0.0968 0.3065 0.6465; 0.5968 0.3065 0.6465; 0.1295 0.7417 0.6383; 0.6295 0.7417 0.6383; 0.7651 0.9705 0.6056; 0.2651 0.9705 0.6056; 0.7986 0.4030 0.5976; 0.2986 0.4030 0.5976; 0.9341 0.6319 0.5651; 0.4341 0.6319 0.5651; 0.4680 0.0647 0.5570; 0.9679 0.0647 0.5570; 0.1031 0.2943 0.5243; 0.6031 0.2943 0.5243; 0.1368 0.7266 0.5162; 0.6368 0.7266 0.5162; 0.2721 0.9559 0.4837; 0.7721 0.9559 0.4837; 0.8061 0.3883 0.4755; 0.3060 0.3883 0.4755; 0.4413 0.6177 0.4429; 0.9413 0.6177 0.4429; 0.4748 0.0507 0.4348; 0.9748 0.0507 0.4348; 0.6104 0.2794 0.4022; 0.1105 0.2794 0.4022; 0.1441 0.7121 0.3943; 0.6441 0.7121 0.3943; 0.2797 0.9407 0.3617; 0.7798 0.9407 0.3617; 0.8123 0.3760 0.3535; 0.3123 0.3760 0.3535; 0.4496 0.6016 0.3207; 0.9495 0.6016 0.3207; 0.4801 0.0398 0.3133; 0.9801 0.0399 0.3133; 0.1171 0.2655 0.2794; 0.6171 0.2655 0.2794; 0.1478 0.7057 0.2724; 0.6478 0.7057 0.2724; 0.2867 0.9281 0.2407; 0.7868 0.9281 0.2407; 0.8171 0.3652 0.2338; 0.3170 0.3654 0.2338; 0.4551 0.5904 0.1979; 0.9549 0.5905 0.1979; 0.4827 0.0378 0.1924; 0.9828 0.0377 0.1924", "Zr": "0.2793 0.9418 0.7851; 0.7793 0.9418 0.7851; 0.2721 0.4573 0.7817; 0.7721 0.4573 0.7817; 0.6130 0.2748 0.7041; 0.1130 0.2748 0.7041; 0.6098 0.7812 0.7026; 0.1098 0.7812 0.7026; 0.9489 0.6031 0.6223; 0.4489 0.6031 0.6223; 0.4474 0.1061 0.6218; 0.9474 0.1061 0.6218; 0.2860 0.9286 0.5408; 0.7860 0.9286 0.5408; 0.2853 0.4299 0.5405; 0.7853 0.4299 0.5405; 0.6239 0.2527 0.4594; 0.1239 0.2527 0.4594; 0.6232 0.7540 0.4591; 0.1232 0.7540 0.4591; 0.4620 0.5764 0.3781; 0.9619 0.5764 0.3781; 0.4604 0.0795 0.3776; 0.9604 0.0795 0.3776; 0.2995 0.9010 0.2974; 0.7995 0.9010 0.2974; 0.2961 0.4073 0.2958; 0.7962 0.4073 0.2958; 0.1367 0.2248 0.2182; 0.6365 0.2249 0.2182; 0.1303 0.7403 0.2149; 0.6304 0.7403 0.2149"}}, "run_times": ["a crystal's r²SCAN+rVV10 relaxation in VASP, with steps from PET-MAD, 2 runs (12 atoms): 274 to 305 s each on 16 vCPUs (AMD EPYC).", "a search of the faces with the learned potential PET-MAD, 2 runs (96 atoms): 209 to 334 s each on 16 vCPUs (Intel Xeon).", "a film's r²SCAN+rVV10 relaxation in VASP, with steps from PET-MAD, 3 runs (96 atoms): 1,475 to 2,328 s each on 32 vCPUs (AMD EPYC).", "relaxations with the learned potential PET-MAD (96 atoms): 69 s on 8 vCPUs (AMD EPYC).", "a film's single points in VASP, in r²SCAN+rVV10, r²SCAN, PBEsol and the LDA, with Bader's charges by critic2 (96 atoms): 2,068 s on 32 vCPUs (AMD EPYC).", "a film's one-shot HSE06 single point in VASP, after one in r²SCAN+rVV10 (96 atoms): 2,180 s on 32 vCPUs (AMD EPYC).", "a crystal's single points in VASP, in r²SCAN+rVV10, r²SCAN, PBEsol and the LDA, with Bader's charges by critic2 (12 atoms): 263 s on 8 vCPUs (AMD EPYC).", "a crystal's one-shot HSE06 single point in VASP, after one in r²SCAN+rVV10, 3 runs (12 atoms): 183 to 312 s each on 8 vCPUs (AMD EPYC).", "a crystal's single points in VASP, in r²SCAN+rVV10, r²SCAN, PBEsol and the LDA, with Bader's charges by critic2, 2 runs (12 atoms): 155 to 179 s each on 16 vCPUs (AMD EPYC)."]}